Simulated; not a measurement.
{"formula": "TlMgBr2Cl", "space_group": "P4/mmm", "property": "refractive index and optical absorption", "method": {"name": "r²SCAN with spin–orbit coupling, by independent particles, with the shift that would give HSE06's gap without the coupling, and without excitons, local fields or phonons", "program": "dft", "known_error": "In our tests it missed 15 measured gaps of compounds of Tl, Pb or Bi by 0.4 eV on average, mostly too low, and eight refractive indices were 4% too high."}, "notes": ["Each transition is smeared by 0.1 eV, which limits how well an onset is placed.", "In our tests on five halides of Tl or Pb, HSE06's gap with the coupling was 0.4 to 1.0 eV narrower than the measured one.", "The remaining notes are on the crystal's structure and ground state.", "Without spin–orbit coupling, the gap in r²SCAN+rVV10 of a halide of Tl or Pb is typically about 10% too narrow.", "With spin–orbit coupling a gap in r²SCAN+rVV10 is usually too narrow, so it needn't be nearer the real one than the gap without."], "structure": {"cell": {"a": 5.298, "c": 4.855}, "sites": [["Tl", "1a", 0, 0, 0], ["Mg", "1d", 0.5, 0.5, 0.5], ["Br", "2e", 0, 0.5, 0.5], ["Cl", "1c", 0.5, 0.5, 0]], "relaxed_in": "r²SCAN+rVV10", "starting_structure": "a calculated one from the Alexandria database"}, "values": {"refractive_index_at_long_wavelengths": 2.0, "electronic_permittivity": 4.01, "refractive_index_at_589_nm": 2.07, "refractive_index_at_589_nm_by_polarisation": {"across c": 2.06, "along c": 2.08}, "birefringence_at_long_wavelengths": 0.012, "birefringence_at_589_nm": 0.017, "abbe_number": 21, "onset_of_direct_absorption_at_1_per_μm_eV": 4.1, "onset_above_band_gap_eV": 0.14, "onset_of_direct_absorption_at_10_per_μm_eV": 4.64, "direct_absorption_at_589_nm_per_μm": 0, "efficiency_of_an_ideal_solar_cell_0.5_μm_thick_by_direct_absorption_percent": 0.0}, "ground_state": {"method": "r²SCAN+rVV10", "program": "dft", "energy_above_hull_meV_per_atom": 46, "magnetic_order": "none"}, "notes_on_the_results": {"notes": ["Every transition is moved up by 0.43 eV, which without the coupling would make the least direct gap 4.41 eV, as in HSE06. The coupling narrows r²SCAN's least direct gap by 0.41 eV, to 3.57 eV, which the shift makes 4.00 eV. It narrows r²SCAN's band gap by 0.41 eV, and the same change turns the 4.37 eV in HSE06 into 3.96 eV.", "Some polarisation reaches 1 per μm at 4.03 eV, and at 4.19 eV all of them do, a spread of 0.15 eV. By axis, it is first reached at 4.19 eV across c and 4.03 eV along c.", "Up to 11 eV, the mean ε₂, smoothed by 0.1 eV, has peaks of 4.7 at 5.2 eV, 5.0 at 6.5 eV and 5.8 at 9.9 eV.", "Without the coupling, by the same functional and shift, absorption would reach 1 per μm at 4.55 eV, which is 0.18 eV above its band gap of 4.37 eV; the spread between polarisations would be 0.41 eV; the index at 589 nm would be 2.04; the Abbe number would be 24.0; a film's efficiency would be 0.0%."]}, "run_times": {"this_property": ["r²SCAN single point, 2 runs (5 atoms): 6 s (72 k-points) and 7 s (288 k-points) on 4 vCPUs (Intel Xeon).", "r²SCAN single point with band energies, 2 runs (5 atoms, 72 k-points): 6 s (bands at 10 k-points) and 11 s (bands at 54 k-points) on 4 vCPUs (Intel Xeon).", "HSE06 single point with band energies (5 atoms, 36 k-points, bands at 4 k-points): 7 s on 16 vCPUs (Intel Xeon).", "r²SCAN+SOC single point with band energies (5 atoms, 72 k-points, with a search for the band edges over many further k-points): 4 s on 16 vCPUs (Intel Xeon).", "r²SCAN+SOC single point with independent-particle optics (5 atoms, 108 k-points, 23,328-point k-mesh for the optics, 96 bands): 7.9 min on 16 vCPUs (Intel Xeon).", "r²SCAN single point with independent-particle optics (5 atoms, 108 k-points, 23,328-point k-mesh for the optics, 48 bands): 48 s on 16 vCPUs (Intel Xeon).", "r²SCAN single point with independent-particle optics (5 atoms, 128 k-points, 48 bands, k·p interpolation between the k-points): 30 s on 4 vCPUs (Intel Xeon).", "Together these used 2.4 vCPU-hours."]}}